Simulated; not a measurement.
{"formula": "CsLiMgS2", "space_group": "I-4m2", "property": "refractive index and optical absorption", "method": {"name": "r²SCAN+rVV10 by independent particles, moved to HSE06's gap, without excitons, local fields, phonons or spin–orbit coupling", "program": "dft", "known_error": "In our tests on 54 crystals with direct gaps over 1.2 eV, it missed the refractive index measured below the gap by 3% on average, while Abbe numbers were about a quarter too high, and absorption near the edge was often only half the measured."}, "notes": ["Coordinates of k are in the reciprocal axes of the conventional cell.", "The remaining notes are on the crystal's structure and ground state.", "The gap in r²SCAN+rVV10 is typically 20 to 30% too narrow, by our tests."], "structure": {"cell": {"a": 4.17, "c": 14.006}, "sites": [["Cs", "2a", 0, 0, 0], ["Li", "2c", 0, 0.5, 0.25], ["Mg", "2d", 0, 0.5, 0.75], ["S", "4e", 0, 0, 0.3425]], "relaxed_in": "r²SCAN+rVV10", "starting_structure": "a calculated one, made by putting other elements into a structure from the Materials Project or the Crystallography Open Database and relaxing it with the learned potential PET-OMat"}, "values": {"refractive_index_at_long_wavelengths": 1.94, "electronic_permittivity": 3.76, "refractive_index_at_589_nm": 1.99, "refractive_index_at_589_nm_by_polarisation": {"across c": 1.99, "along c": 1.98}, "birefringence_at_long_wavelengths": 0.01, "birefringence_at_589_nm": 0.01, "abbe_number": 26, "onset_of_direct_absorption_at_1_per_μm_eV": 4.8, "onset_above_band_gap_eV": 0.48, "onset_of_direct_absorption_at_10_per_μm_eV": 5.56, "direct_absorption_at_589_nm_per_μm": 0, "efficiency_of_an_ideal_solar_cell_0.5_μm_thick_by_direct_absorption_percent": 0.0}, "ground_state": {"method": "r²SCAN+rVV10", "program": "dft", "energy_above_hull_meV_per_atom": 0, "magnetic_order": "none"}, "notes_on_the_results": {"notes": ["Every transition is moved up by 0.59 eV, which makes the least direct gap 4.51 eV, as in HSE06. The band gap in HSE06 is 4.32 eV, and without phonons nothing is absorbed between the two.", "The transition across r²SCAN+rVV10's least direct gap, at the zone-boundary point k = (0, 0, 1), is weak: its Kane energy 2|p|²/m is 0.07 eV, as a mean over polarisations (0.11 across c and 0.00 along c). That is summed over the 2 transitions within about 0.03 eV of the lowest. The first transition at that point whose mean Kane energy is 1 eV or more lies 1.07 eV higher.", "The polarisations' onsets lie close together: their spread, from where one reaches 1 per μm to where all do, is 0.03 eV.", "Up to 12 eV, the mean ε₂, smoothed by 0.1 eV, has peaks of 7.7 at 6.6 eV, 6.4 at 7.2 eV and 6.8 at 8.3 eV.", "The onsets share the error of HSE06's gap. In our tests on crystals other than halides to which it gave 4 to 6 eV, HSE06 missed 14 measured band gaps by 0.4 eV on average, nearly always too narrow, and 28 edges of absorption by as much, either way."]}, "run_times": {"this_property": ["HSE06 single point with band energies (5 atoms, 75 k-points, bands at 3 k-points): 5 s on 16 vCPUs (AMD EPYC).", "r²SCAN+rVV10 single point with independent-particle optics (5 atoms, 147 k-points, 41 bands, k·p interpolation between the k-points): 24 s on 4 vCPUs (Intel Xeon).", "r²SCAN+rVV10 single point with independent-particle optics (5 atoms, 147 k-points, 1 k-point for the optics, 12 empty bands): 15 s on 4 vCPUs (Intel Xeon).", "Together these used 3.9 vCPU-minutes."]}}